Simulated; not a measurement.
{"formula": "RbTlMnSe2", "space_group": "C2/m", "property": "effective masses", "method": {"name": "r²SCAN+rVV10 without spin–orbit coupling or phonons, as the bare bands' conductivity masses, averaged over each edge's carriers at 300 K", "program": "The DFT code and BoltzTraP2 26.3.1", "known_error": "We have no test on magnets, whose masses depend strongly on the functional."}, "notes": ["A carrier's mass is the harmonic mean over directions.", "The distance to the next band is the least at one k-point, among the states within 0.1 eV of the edge.", "Spin–orbit coupling on its heavy atoms can change the masses markedly.", "The moments are held in their order, which a real crystal may have lost at 300 K. Another order, even of nearly the same energy, can halve or double a heavy mass.", "The remaining notes are on the crystal's structure and ground state.", "Without a U, the gap in r²SCAN+rVV10 of a compound with moments on an open d shell can be several times too narrow.", "r²SCAN+rVV10 can choose the wrong magnetic order, or give one to a crystal that really has none."], "structure": {"cell": {"a": 17.294, "b": 4.238, "c": 9.811, "beta": 119.67}, "sites": [["Rb", "4i", 0.2277, 0, 0.2468], ["Tl", "4i", 0.4323, 0, 0.1069], ["Mn", "4i", 0.0621, 0, 0.4339], ["Se", "4i", 0.1076, 0, 0.7214], ["Se", "4i", 0.3845, 0, 0.6363]], "relaxed_in": "r²SCAN+rVV10", "starting_structure": "a calculated one from the Alexandria database"}, "values": {"electron_mass_mₑ": 0.66, "electron_masses_by_direction_mₑ": {"along c": 0.45, "along b": 0.45, "normal to the bc plane": 24}, "electron_density_of_states_mass_mₑ": 1.6, "effective_density_of_conduction_states_at_300_K_per_cm3": 5.3e+19, "distance_to_the_next_conduction_band_of_its_spin_eV": 0.54, "hole_mass_mₑ": 2.9, "hole_masses_by_direction_mₑ": {"at 5° from c": 1.6, "along b": 2.9, "at 5° from the normal to the bc plane": 14}, "hole_density_of_states_mass_mₑ": 5.3, "effective_density_of_valence_states_at_300_K_per_cm3": 3e+20, "distance_to_the_next_valence_band_of_its_spin_eV": 0.01}, "ground_state": {"method": "r²SCAN+rVV10", "program": "dft", "energy_above_hull_meV_per_atom": 40, "magnetic_order": "antiferromagnetic"}, "notes_on_the_results": {"notes": ["The magnetic cell is twice as large as the crystal's primitive cell. That folds the bands, so the next band can be the same one, brought from another wavevector."]}, "run_times": {"this_property": ["r²SCAN+rVV10 single point with band energies, 5 runs (20 atoms, 80 k-points, spin-polarised): from 70 s (bands at 51 k-points) to 3.9 min (bands at 320 k-points) on 16 vCPUs (Intel Xeon), summing to 14 min.", "BoltzTraP2, band interpolation and Boltzmann transport (20 atoms, 14 bands, 579 irreducible k-points): 7 s on 4 vCPUs (Intel Xeon).", "Together these used 3.8 vCPU-hours."]}}